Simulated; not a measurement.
{"formula": "AgHI2", "space_group": "Pccm", "property": "one free layer's structure and bands, and the energy to peel it off the crystal", "method": {"name": "r²SCAN+rVV10, with HSE06 for the gap that is marked so", "program": "dft", "known_error": "In our tests its exfoliation energies lay within the wide scatter of measurements for three crystals and 35% under the one measurement for a fourth, the gaps of 11 monolayers were on average a fifth narrower than tunnelling spectra give on a substrate (which itself narrows them), and the ionisation energies of three dichalcogenides were within 0.15 eV of the usual values on a substrate, so that with the narrow gaps their affinities came out 0.4 to 0.6 eV too large, while wide-gap BN's ionisation energy was 1.5 eV too small. Those tests were all without HSE06."}, "notes": ["The layer's other figures leave out spin–orbit coupling.", "The shortest contact between the crystal's layers is I–I.", "The layer was relaxed with about 14 Å of vacuum between its images, keeping its symmetry, and wasn't tested for distortions or unstable vibrations. Its cell is converged to about 0.3% by its stress, with any steps made between relaxations in fixed cells.", "The space group and the ground state are the bulk crystal's, as are the sizes of the errors in the later notes, though their warnings about the method hold for the layer too.", "The remaining notes are on the crystal's structure and ground state.", "r²SCAN+rVV10 puts Cu's and Ag's filled d levels too high, so such a compound's gap is typically 1 to 2 eV too narrow, and can close.", "With spin–orbit coupling a gap in r²SCAN+rVV10 is usually too narrow, so it needn't be nearer the real one than the gap without."], "caution": "Some of these results are doubtful; see the notes after them.", "values": {"exfoliation_energy_meV_per_Å2": 10.8, "exfoliation_energy_meV_per_atom": 53, "exfoliation_energy_from_a_better_stacking_meV_per_Å2": 14.5, "layer_band_gap_eV": 3.47, "layer_gap_is_direct": true, "layer_valence_top_at": "Γ", "layer_conduction_bottom_at": "Γ", "layer_band_gap_hse06_eV": 4.14, "layer_band_gap_with_spin_orbit_eV": 3.31, "layer_ionisation_energy_eV": 5.99, "layer_electron_affinity_eV": 2.52, "layer_magnetic_order": "none", "layer_thickness_between_outermost_nuclei_Å": 3.05, "layer_strain_when_freed_percent": {"least": -4.8, "greatest": 3.4}, "layer_spacing_in_the_crystal_Å": 6.03, "shortest_contact_between_layers_Å": 3.93}, "structure": {"free_layer": {"layer_group_in_its_standard_setting": "pmaa", "cell": {"a": 5.702, "b": 6.847, "gamma": 90.0}, "columns": ["element", "x", "y", "height_Å"], "atoms": [["Ag", 0.0, 0.25, 0.0], ["Ag", 0.0, 0.75, 0.0], ["H", 0.5, 0.0, 0.0], ["H", 0.5, 0.5, 0.0], ["I", 0.2967, 0.5, -1.527], ["I", 0.7033, 0.0, -1.527], ["I", 0.2967, 0.0, 1.527], ["I", 0.7033, 0.5, 1.527]], "relaxed_in": "r²SCAN+rVV10"}, "bulk_crystal": {"cell": {"a": 5.991, "b": 6.029, "c": 6.625}, "sites": [["Ag", "2e", 0, 0, 0.25], ["H", "2d", 0.5, 0, 0], ["I", "4q", 0.2948, 0.2463, 0]], "relaxed_in": "r²SCAN+rVV10", "starting_structure": "a calculated one from the Alexandria database"}}, "ground_state": {"method": "r²SCAN+rVV10", "program": "dft", "energy_above_hull_meV_per_atom": 42, "magnetic_order": "none"}, "notes_on_the_results": {"notes": ["By an estimate from runs of rigid layers, whose atoms were then relaxed, the crystal would gain 3.7 meV/Å² by sliding its layers to another stacking.", "Where the edges lie is less sure than the gap, since other valleys may come close.", "In HSE06, by the DFT code, at the same positions and without spin–orbit coupling, the layer's gap is 4.14 eV, direct or nearly so. The crystal's gap in HSE06 is 3.62 eV.", "In the DFT code's r²SCAN+rVV10, the layer's gap is 3.31 eV with spin–orbit coupling and 3.47 eV without."]}, "run_times": {"this_property": ["r²SCAN+rVV10 single point, 10 runs (8 atoms): from 14 s (80 k-points) to 28 s (16 k-points, cell with vacuum) on 4 vCPUs (Intel Xeon), summing to 2.9 min.", "r²SCAN+rVV10 relaxation in a fixed cell, 7 runs (8 atoms, 4 steps): from 21 s to 38 s (both of those: 16 k-points, cell with vacuum) on 4 vCPUs (Intel Xeon), summing to 3.1 min.", "r²SCAN+rVV10 single point with band energies, 2 runs (8 atoms, 16 k-points, bands at 34 k-points, cell with vacuum): 8 to 20 s each on 16 vCPUs (Intel Xeon).", "r²SCAN+rVV10 single point with band energies, 2 runs (8 atoms, 16 k-points, bands at 8 k-points, cell with vacuum): 24 to 26 s each on 4 vCPUs (Intel Xeon).", "HSE06 single point with band energies (8 atoms, 12 k-points, bands at 4 k-points, cell with vacuum): 14 s on 32 vCPUs (Intel Xeon).", "HSE06 single point with band energies (8 atoms, 54 k-points, bands at 4 k-points): 23 s on 16 vCPUs (Intel Xeon).", "r²SCAN+rVV10+SOC single point with band energies, 2 runs (8 atoms, 12 k-points, cell with vacuum): 12 s (bands at 11 k-points) and 16 s (with a search for the band edges over many further k-points) on 16 vCPUs (Intel Xeon).", "Together these used 56 vCPU-minutes."]}}